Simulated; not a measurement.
{"property": "core-level binding energies and their shifts (XPS)", "surface": "bare RuAl(110)", "species": "GeH4 (germane), after a reaction on the surface. It is split into GeH2 (bonded to the surface's Ru) and 2 × H (bonded to the surface's Ru). Within the adsorbate 2 Ge–H bonds opened.", "structure_from": "r²SCAN+rVV10 in our DFT code relaxed it, after a search with a learned potential. That search was for the whole adsorbate and met this product on the way, so other products may lie lower, and the barrier to it wasn't calculated. In that functional it lies at -3.28 eV from the clean slab and the free adsorbate.", "series": ["Core levels of the products of the adsorption of the hydrides of Ge, As, Se and Br on bare RuAl(110), changing the element", "Core levels of the products of the adsorption of the compounds MH4 on bare RuAl(110), changing the central atom M", "Core levels of the products of the adsorption of GeH4 on bare silicides and aluminides, changing the compound"], "slab": "The slab was cut from the bulk crystal, with 4 atomic layers. The lowest 2 are held at the bulk's places. Here its cell has 32 Ru, 32 Al, Ge and 4 H in all, on 1.00 nm², which makes 1.00 of the added species per nm².", "definition": "A binding energy is the energy that takes one electron out of that atom's core shell, with the other electrons relaxed and the nuclei held, as in the main line of an X-ray photoelectron spectrum (XPS). It counts from the Fermi level. For a shift from a gas, the clean face's work function is added. A shift is this line less the other, so that a positive one is a higher binding energy. Its initial-state part is the change in the depth of the shell's Kohn–Sham level without a hole, and its final-state part is the rest, which is negative where the hole is better screened. Satellites, multiplets and vibrations are left out.", "method": "Plane-wave PAW DFT in VASP 6.6.1, in r²SCAN, RPBE and PBEsol, all on that one structure, with a cutoff of 450 eV, real-space projectors, Gaussian smearing of 0.15 eV, a Γ-centred 3×3 mesh, and the Coulomb kernel cut off across the vacuum. The PAW files are Ru, Al_GW, Ge_d and H. Each energy is the difference of two self-consistent total energies, with and without the hole (ΔSCF). The hole is spherical and has no spin, and the rest of the core is frozen. The runs have no spin. The electron goes to the Fermi level. Our own classical correction, for a charge and its mirror image with the calculated dipole, takes out the repulsion of the hole's periodic images. Ge's 3d shell is in the valence, so a hole in its 3p shell stands in for one in 3d. Charges are Bader's, from critic2, and count the hole's own. They're only a rough guide to a shift, since a hole makes its atom's basin swell, and the border between two atoms of one element moves easily. So a species' gain of Bader electrons overstates what the hole draws from the slab, most of all where its atom is bonded to the surface. A bond here is a distance within about 0.4 Å of the sum of two covalent radii.", "scale": "The calculation gives only differences, so each functional is made to match one measured line of each element, which no shift depends on: Ge 3d5/2 at 36.85 eV in GeH4 gas (our estimate from the unresolved doublet's 36.9 eV in Perry and Jolly, 1973, on a later calibration); Ru 3d5/2 at 280 eV from the Fermi level in ruthenium (as given by the X-Ray Data Booklet); Al 2p3/2 at 72.7 eV from the Fermi level in aluminium (as given by Preobrajenski et al., 2021).", "known_errors": "Our lab check was on faces of metals, clean and with atoms or small molecules. r²SCAN missed 19 measured shifts of the substrate's own top atoms by 0.07 eV on average, or 20% of their mean size (RPBE by 0.06 eV and PBEsol by 0.06 eV), and by 0.1 at most, and had the right sign in 15 of the 15 of 0.2 eV or more. It missed 34 binding energies by 0.20 eV on average, or 0.05% (RPBE by 0.26 eV and PBEsol by 0.27 eV), and by 0.7 at most. In a change of those from one species or surface to another it missed by 0.29 eV, or 23% of the changes' mean size. That met our own marks. It had no case like this one, with such a species on this sort of substrate, so these values' errors may be larger. The scale of Ru and Al is set in a metallic crystal, and carries over to other materials less well. On such scales r²SCAN's binding energies of gases were off from measurements by -0.1 to +0.1 eV for Sn, -1.2 to -0.3 eV for Ti, -1.1 to -0.3 eV for Cr, +0.3 to +0.4 eV for Fe and +0.2 to +0.9 eV for Co (at most 0.3%), and no other element was tested. A distance between such a line and another element's has that error too, and shifts between like compounds should be surer. On the molecules by which we chose the PAW files, r²SCAN's shifts differed on average from those of all-electron PySCF, whose whole core relaxes, by 0.04 eV for Ge (1%; 5 molecules; 0.10 eV in the final-state part alone), 0.34 eV for Ru (5%; 3 molecules; 0.07 eV in the final-state part alone) and 0.15 eV for Al (6%; 6 molecules; 0.09 eV in the final-state part alone). In tests on Al, Cu or Ru, a line moved by 0.02 eV on average and 0.07 at most with the holes twice as far apart, at the same coverage (6 holes, in PBEsol); by 0.01 eV on average and 0.02 at most with a finer k-mesh (6 holes, in PBEsol); by 0.04 eV on average and 0.14 at most with a cutoff of 600 eV and exact projectors (6 holes, in r²SCAN). At the top of a tall species the holes' distance moved one by 0.11 eV. No thicker slab of a metal was tested. No shift of a surface species from a free molecule was checked against measurements, and such a one also has the error of the face's vacuum level. The lines are for this coverage, and include the field of the species in the other cells. In three PBEsol tests outside metals, a quarter of the coverage moved a line by 0.14 to 0.37 eV, or 14 to 27% of the species' change to the vacuum level. A line also depends on its structure: bonds 0.02 Å shorter moved one molecule's Hf 4f by 0.22 eV.", "substrate": {"about": "Its own lines are of a hole in a supercell of 128 atoms of the bulk crystal, at the slab's calculated lattice. The scales' crystals have lattices of their own, so even a pure metal's line can differ a little from the one that sets its scale.", "binding_energy_eV": {"Ru 3d5/2": {"r²SCAN": 278.67, "RPBE": 278.71, "PBEsol": 278.68}, "Al 2p3/2": {"r²SCAN": 71.62, "RPBE": 71.71, "PBEsol": 71.67}}, "clean_face's_work_function_eV": {"r²SCAN": 4.75, "RPBE": 4.58, "PBEsol": 4.8}, "work_function_with_the_species_in_r²SCAN_eV": 4.9}, "lines": [{"line": "Ge 3d5/2", "atom": "Ge1", "which_is": "Ge in GeH2, bonded to 2 H, and to 2 Ru of the surface", "atoms_like_it_with_itself": 1, "bond_lengths_ang": {"H": [1.54, 1.55], "surface Ru": [2.48, 2.48]}, "height_over_the_clean_face's_outermost_heavy_atom_ang": 2.1, "binding_energy_eV": {"r²SCAN": 28.47, "RPBE": 28.63, "PBEsol": 28.61}, "shifts": [{"from": "free GeH4's Ge bonded to 4 H", "eV": {"r²SCAN": -3.63, "RPBE": -3.64, "PBEsol": -3.44}, "initial-state_part_in_r²SCAN_eV": 0.0, "final-state_part_in_r²SCAN_eV": -3.63}], "in_r²SCAN": {"bader_charge_without_and_with_the_hole_e": [0.67, 0.41], "species'_gain_of_bader_electrons_with_the_hole": 1.08, "correction_for_the_hole's_images_already_included_eV": -0.01}}, {"line": "Ru 3d5/2", "atom": "Ru2", "which_is": "surface Ru bonded to H, 6 Al and 4 Ru, and to Ge of the species", "atoms_like_it_with_itself": 2, "bond_lengths_ang": {"H": [1.76], "Al": [2.58, 2.59, 2.59, 2.59, 2.65, 2.66], "Ru": [2.94, 3.04, 3.04, 3.05], "species Ge": [2.48]}, "height_over_the_clean_face's_outermost_heavy_atom_ang": 0.1, "binding_energy_eV": {"r²SCAN": 278.89, "RPBE": 278.92, "PBEsol": 278.88}, "shifts": [{"from": "the substrate's own line", "eV": {"r²SCAN": 0.23, "RPBE": 0.21, "PBEsol": 0.19}, "initial-state_part_in_r²SCAN_eV": 0.21, "final-state_part_in_r²SCAN_eV": 0.02}], "in_r²SCAN": {"bader_charge_without_and_with_the_hole_e": [-1.63, -1.52], "correction_for_the_hole's_images_already_included_eV": 0.0}}, {"line": "Ru 3d5/2", "atom": "Ru3", "which_is": "surface Ru bonded to H, 6 Al and 4 Ru", "atoms_like_it_with_itself": 2, "bond_lengths_ang": {"H": [1.86], "Al": [2.56, 2.57, 2.59, 2.6, 2.6, 2.61], "Ru": [2.94, 2.99, 3.0, 3.01]}, "height_over_the_clean_face's_outermost_heavy_atom_ang": 0.0, "binding_energy_eV": {"r²SCAN": 278.65, "RPBE": 278.68, "PBEsol": 278.66}, "shifts": [{"from": "the substrate's own line", "eV": {"r²SCAN": -0.02, "RPBE": -0.03, "PBEsol": -0.03}, "initial-state_part_in_r²SCAN_eV": 0.11, "final-state_part_in_r²SCAN_eV": -0.13}], "in_r²SCAN": {"bader_charge_without_and_with_the_hole_e": [-1.64, -1.5], "correction_for_the_hole's_images_already_included_eV": 0.0}}], "agreement_of_the_functionals": {"shifts_whose_sign_they_agree_on": 2, "shifts_whose_sign_they_disagree_on": 0, "other_shifts_within_0.1_eV_of_zero_in_one_or_more": 1, "their_mean_span": "0.08 eV, or 6% of the shifts' mean size"}, "clean_face's_top_atoms'_binding_energies_in_r²SCAN_eV": ["Ru bonded to 6 Al and 4 Ru, 0.0 Å deep: 278.53", "Ru bonded to 8 Al and 6 Ru, 2.1 Å deep: 278.81"], "structure": {"about": "In Å, with z along the outward normal. The atoms with lines are numbered, and the rest of the species and the slab's nearest atoms follow.", "cell_ang": [[11.907, 0.0, 0.0], [-5.954, 8.42, 0.0], [0.0, 0.0, 20.0]], "atoms": ["Ge1 0.00 0.00 0.00", "Ru2 1.52 0.06 -1.96", "Ru3 -4.46 0.06 -2.02", "H -0.02 -1.23 0.93", "H 0.02 1.19 0.98", "H 2.96 -0.29 -0.99", "H -2.95 -0.28 -0.99", "Ru -1.52 0.07 -1.96", "Al -5.95 2.14 -2.08", "Al -5.95 -2.03 -2.07", "Al 2.98 2.19 -2.08", "Al 0.00 -2.04 -2.09", "Al -2.98 2.19 -2.08", "Al 2.98 -2.08 -2.07", "Al 0.01 2.15 -2.09", "Al -3.00 0.07 -4.17", "Al -2.97 -2.07 -2.07", "Al -5.95 0.06 -4.16", "Al 0.00 0.06 -4.13", "Al 3.00 0.06 -4.17", "Ru 4.46 0.06 -2.03", "Ru -4.46 -2.04 -4.17", "Ru -4.46 2.17 -4.17", "Ru 1.49 -2.04 -4.16", "Ru 1.49 2.17 -4.17"]}, "run_times": ["the ground state of a slab in VASP, in PBEsol and then RPBE and then r²SCAN (69 atoms): 828 s on 16 vCPUs (AMD EPYC).", "a core hole of a slab in VASP, in PBEsol and then RPBE and then r²SCAN, 3 runs (69 atoms): 570 to 715 s each on 16 vCPUs (AMD EPYC, Intel Xeon)."]}